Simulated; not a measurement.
{"material": "amorphous Ti₀.₆Pr₀.₄O₁.₈ on GaN", "family": "amorphous insulators on GaN and silicon carbide", "design": {"channel": "GaN", "host": "Ti", "guest": "Pr", "share": 0.4, "nitrogen": 0}, "what": "one cell of amorphous Ti₀.₆Pr₀.₄O₁.₈", "formula": "Pr14Ti21O63", "method": "Quenched from the melt with the learned potential PET-MAD, which also gave the vibrations, and relaxed with its cell in r²SCAN (our DFT code). The gap with vibrations is from one snapshot, so its difference from the gap at rest is noisy. A gap is at Γ. It passes over one filled level for every 20 anions, and up to as many empty ones that are spread over fewer than ten atoms. The optical permittivity is from r²SCAN in VASP.", "check_against_measurements": {"summary": "Barriers for holes were compared with 18 photoemission values from three groups, mostly of simple oxides on GaN. A change of insulator within one group's values was 0.63 eV off, against 1.03 eV for predicting no change, but among the metal oxides alone it was hardly better than predicting no change. Barriers for electrons failed the same check (1.6 eV off, no better than no change), and oxynitrides, the interface's own dipole and the other properties are unchecked.", "properties": {"barrier for holes": {"bar": "missed, with an error in a change of 0.63 eV, where 0.5 was allowed and predicting no change gives 1.03", "least_change_taken_as_resolved": "0.65 eV"}}, "failed": {"barrier for electrons": "an error in a change of 1.63 eV, against a bar of 0.50 and 1.60 for predicting no change"}}, "known_limit": "Against 12 measured cases on GaN and SiC, ten of this method's conduction edges were within about 0.8 eV, as often high as low. MgO's was about 3 eV too low, and that of an oxide of Al and Ti 1.5 eV too high. So a change in the barrier for electrons between insulators was no better than predicting none. Where our DFT code holds a lanthanide's 4f shell in the core, it uses pslibrary's PAW files with an added f projector. That projector was set by agreement with VASP, so a repeat in VASP isn't wholly independent.", "caveats": ["The learned potential treated Pr as La. DFT has Pr with its 4f shell in the core, so the edges leave out any 4f levels.", "By our own rule, a cell is partly crystallised if its cations' strongest Bragg peak is over half a perfect crystal's. Glassy ones have 0.15 to 0.4 of it, and some lie between.", "The hybrid's gaps of these glasses can miss those of real films by about 2 eV either way. Silica's is 9.9 eV against a measured 8.9 (Afanas'ev and Stesmans, 2000), and MgO's barriers on GaN are 2.3 eV for holes and 0.1 for electrons, against a measured 1.2 and 2.8 (Supardan and colleagues, 2019)."], "quench_ps": 14.4, "partly_crystallised": false, "density_g_cm3": 4.721, "optical_permittivity_zz": 4.171, "gap_ev": {"r2scan": 3.501, "hse06": 4.706, "dielectric_dependent_pbe0": 5.374, "dielectric_dependent_pbe0_with_vibrations": 4.845}, "cations": {"Pr": {"anions_around": 7.214, "median_bond_angstrom": 2.472}, "Ti": {"anions_around": 4.905, "median_bond_angstrom": 1.891}}, "largest_force_left_ev_angstrom": 0.05, "structure_from_learned_potential": {"lattice_angstrom": [[11.251, 0.0, 0.0], [0.0, 11.251, 0.0], [0.0, 0.0, 11.251]], "sites_fractional": [["Pr", 0.8543, 0.0759, 0.5405], ["O", 0.9067, 0.7359, 0.3336], ["O", 0.9067, 0.1393, 0.8411], ["O", 0.2704, 0.7525, 0.9736], ["Pr", 0.4189, 0.9465, 0.2279], ["Ti", 0.7883, 0.6738, 0.4175], ["Ti", 0.7971, 0.0026, 0.8553], ["Ti", 0.6783, 0.578, 0.1115], ["O", 0.5557, 0.2313, 0.0143], ["O", 0.3572, 0.3845, 0.0555], ["O", 0.7807, 0.1898, 0.1198], ["Ti", 0.5099, 0.1138, 0.8881], ["O", 0.9761, 0.3486, 0.9606], ["O", 0.2887, 0.5429, 0.5262], ["O", 0.0998, 0.7929, 0.4791], ["Ti", 0.4585, 0.4009, 0.927], ["Ti", 0.181, 0.4773, 0.3994], ["O", 0.0839, 0.3136, 0.7349], ["Pr", 0.597, 0.488, 0.6633], ["Ti", 0.8772, 0.7621, 0.958], ["O", 0.5985, 0.3882, 0.8399], ["O", 0.714, 0.5629, 0.2785], ["O", 0.6156, 0.3844, 0.4786], ["O", 0.606, 0.6783, 0.7611], ["Ti", 0.7111, 0.788, 0.7206], ["Pr", 0.2383, 0.9618, 0.5338], ["O", 0.4076, 0.3528, 0.6287], ["O", 0.037, 0.8182, 0.9079], ["Ti", 0.8962, 0.1857, 0.2309], ["Pr", 0.2228, 0.4745, 0.7129], ["Pr", 0.7643, 0.3066, 0.9181], ["O", 0.0282, 0.5366, 0.6102], ["O", 0.476, 0.0705, 0.7249], ["O", 0.3907, 0.5086, 0.8352], ["Pr", 0.9765, 0.4633, 0.1442], ["Pr", 0.3447, 0.5799, 0.1455], ["O", 0.1573, 0.1593, 0.9395], ["Ti", 0.5918, 0.1841, 0.1628], ["O", 0.4642, 0.7693, 0.1383], ["O", 0.2323, 0.0033, 0.1036], ["Pr", 0.2126, 0.952, 0.8936], ["O", 0.8207, 0.0802, 0.3424], ["O", 0.4131, 0.1391, 0.5229], ["O", 0.8455, 0.9367, 0.7142], ["O", 0.6679, 0.8818, 0.8489], ["Ti", 0.7163, 0.4111, 0.3537], ["Ti", 0.5606, 0.8167, 0.4684], ["O", 0.6114, 0.3208, 0.259], ["O", 0.9775, 0.0282, 0.1923], ["O", 0.7969, 0.7376, 0.5676], ["O", 0.8073, 0.5131, 0.4802], ["O", 0.5315, 0.6582, 0.5214], ["Ti", 0.0963, 0.2302, 0.5859], ["O", 0.8428, 0.711, 0.8095], ["Ti", 0.551, 0.0505, 0.5679], ["Pr", 0.4391, 0.3158, 0.3964], ["O", 0.041, 0.5379, 0.3456], ["O", 0.0393, 0.26, 0.1893], ["O", 0.2197, 0.0084, 0.3331], ["O", 0.805, 0.4306, 0.7193], ["O", 0.0621, 0.0815, 0.5292], ["O", 0.2283, 0.1469, 0.672], ["O", 0.7246, 0.7242, 0.0543], ["O", 0.9352, 0.2767, 0.5584], ["O", 0.1562, 0.5473, 0.0688], ["Ti", 0.9024, 0.4381, 0.5969], ["O", 0.543, 0.9785, 0.4168], ["Pr", 0.2405, 0.2342, 0.1247], ["Pr", 0.0173, 0.7471, 0.6859], ["O", 0.6677, 0.1478, 0.5758], ["Pr", 0.5115, 0.7688, 0.9452], ["O", 0.3999, 0.2422, 0.8497], ["Ti", 0.1232, 0.9636, 0.214], ["O", 0.4337, 0.1706, 0.2249], ["O", 0.1844, 0.8731, 0.7064], ["O", 0.6769, 0.7875, 0.358], ["Ti", 0.0366, 0.2346, 0.8716], ["O", 0.397, 0.8058, 0.418], ["O", 0.2526, 0.3967, 0.2849], ["Ti", 0.0797, 0.7122, 0.3456], ["O", 0.61, 0.0204, 0.1659], ["O", 0.1105, 0.8015, 0.2138], ["O", 0.8499, 0.3325, 0.3085], ["O", 0.9595, 0.6578, 0.0445], ["O", 0.5379, 0.5449, 0.0354], ["O", 0.4377, 0.9887, 0.9521], ["O", 0.1766, 0.3374, 0.5006], ["Pr", 0.7839, 0.9192, 0.2067], ["O", 0.6748, 0.113, 0.8599], ["O", 0.2377, 0.6368, 0.3342], ["Ti", 0.3774, 0.2053, 0.6814], ["O", 0.45, 0.5352, 0.3296], ["O", 0.1224, 0.6148, 0.8201], ["Ti", 0.3883, 0.6343, 0.4336], ["O", 0.8451, 0.9269, 0.9942], ["O", 0.6035, 0.8882, 0.6117], ["Ti", 0.1257, 0.6752, 0.9678], ["O", 0.777, 0.4699, 0.0584]]}, "structure_after_r2scan": {"lattice_angstrom": [[11.288, -0.181, 0.076], [-0.181, 10.936, 0.088], [0.076, 0.088, 11.363]], "sites_fractional": [["Pr", 0.852, 0.0706, 0.5377], ["O", 0.9123, 0.7356, 0.3331], ["O", 0.9042, 0.1519, 0.8444], ["O", 0.2727, 0.7527, 0.9676], ["Pr", 0.4135, 0.9402, 0.2287], ["Ti", 0.7913, 0.6783, 0.4207], ["Ti", 0.7955, 0.0089, 0.8539], ["Ti", 0.6711, 0.5799, 0.1164], ["O", 0.5566, 0.2299, 0.0157], ["O", 0.3502, 0.3824, 0.0497], ["O", 0.7817, 0.188, 0.121], ["Ti", 0.5106, 0.1168, 0.8866], ["O", 0.9711, 0.3611, 0.9652], ["O", 0.2912, 0.537, 0.5196], ["O", 0.1028, 0.7867, 0.4813], ["Ti", 0.4576, 0.4129, 0.9272], ["Ti", 0.1835, 0.4683, 0.3984], ["O", 0.0962, 0.3148, 0.7451], ["Pr", 0.5963, 0.4851, 0.6595], ["Ti", 0.8813, 0.7662, 0.9551], ["O", 0.5921, 0.3862, 0.8384], ["O", 0.7181, 0.5652, 0.2799], ["O", 0.6087, 0.3874, 0.4759], ["O", 0.6052, 0.6771, 0.7548], ["Ti", 0.7148, 0.7909, 0.7203], ["Pr", 0.2367, 0.965, 0.5306], ["O", 0.4072, 0.3571, 0.635], ["O", 0.0404, 0.8243, 0.9057], ["Ti", 0.8962, 0.1835, 0.2311], ["Pr", 0.2267, 0.4812, 0.7082], ["Pr", 0.7636, 0.3141, 0.917], ["O", 0.0286, 0.5391, 0.6142], ["O", 0.484, 0.0773, 0.7226], ["O", 0.3901, 0.52, 0.8331], ["Pr", 0.966, 0.4667, 0.1495], ["Pr", 0.3399, 0.5766, 0.1459], ["O", 0.149, 0.1593, 0.9506], ["Ti", 0.5903, 0.1811, 0.1622], ["O", 0.4611, 0.7629, 0.1356], ["O", 0.2377, 0.9984, 0.1016], ["Pr", 0.2186, 0.9593, 0.8879], ["O", 0.8254, 0.0693, 0.341], ["O", 0.4068, 0.1376, 0.5261], ["O", 0.8477, 0.9441, 0.7147], ["O", 0.6663, 0.8829, 0.8469], ["Ti", 0.7156, 0.4101, 0.3557], ["Ti", 0.5639, 0.8241, 0.4648], ["O", 0.6129, 0.3185, 0.2599], ["O", 0.9789, 0.0228, 0.187], ["O", 0.8044, 0.7441, 0.5678], ["O", 0.8076, 0.5127, 0.4821], ["O", 0.5312, 0.6594, 0.5188], ["Ti", 0.0952, 0.2234, 0.6003], ["O", 0.8412, 0.7116, 0.8105], ["Ti", 0.5527, 0.0583, 0.5657], ["Pr", 0.4381, 0.3103, 0.3893], ["O", 0.0429, 0.5286, 0.3489], ["O", 0.0383, 0.265, 0.1896], ["O", 0.2147, 0.0128, 0.3278], ["O", 0.8011, 0.4304, 0.7192], ["O", 0.0595, 0.0736, 0.5383], ["O", 0.226, 0.1341, 0.6824], ["O", 0.7258, 0.7275, 0.0592], ["O", 0.9368, 0.2723, 0.5727], ["O", 0.1497, 0.5482, 0.0751], ["Ti", 0.901, 0.4381, 0.5983], ["O", 0.5404, 0.9869, 0.4147], ["Pr", 0.2371, 0.2271, 0.1308], ["Pr", 0.021, 0.7475, 0.6894], ["O", 0.6715, 0.1592, 0.5654], ["Pr", 0.5032, 0.7636, 0.9378], ["O", 0.3956, 0.2356, 0.8524], ["Ti", 0.1232, 0.9588, 0.2101], ["O", 0.4308, 0.1679, 0.2241], ["O", 0.1951, 0.8666, 0.7049], ["O", 0.6834, 0.795, 0.3594], ["Ti", 0.0354, 0.2438, 0.8832], ["O", 0.3992, 0.8076, 0.4116], ["O", 0.2583, 0.3848, 0.2886], ["Ti", 0.0832, 0.7058, 0.349], ["O", 0.6055, 0.0143, 0.1665], ["O", 0.1169, 0.7924, 0.2132], ["O", 0.8489, 0.3298, 0.3119], ["O", 0.9575, 0.6593, 0.0432], ["O", 0.5323, 0.5462, 0.0311], ["O", 0.4357, 0.9802, 0.9404], ["O", 0.1769, 0.3293, 0.5078], ["Pr", 0.7825, 0.9168, 0.1979], ["O", 0.676, 0.1207, 0.8575], ["O", 0.241, 0.6321, 0.332], ["Ti", 0.3752, 0.204, 0.6854], ["O", 0.454, 0.5335, 0.3216], ["O", 0.1197, 0.6112, 0.823], ["Ti", 0.3938, 0.6323, 0.4265], ["O", 0.8452, 0.9323, 0.9904], ["O", 0.6139, 0.8959, 0.6049], ["Ti", 0.1258, 0.6741, 0.9672], ["O", 0.7673, 0.4718, 0.0625]]}, "run_times": ["r²SCAN and HSE06 on the channel's crystal in our DFT code (4 atoms): 11 s on 16 vCPUs (Intel Xeon).", "melt, quench and vibrations of the glass with PET-MAD, 6 runs (98 atoms): 2,115 to 2,864 s each on 4 vCPUs (AMD EPYC).", "r²SCAN relaxation of the glass in our DFT code, 6 runs (98 atoms): 189 to 895 s each on 16 vCPUs (AMD EPYC).", "levels of the glass in our DFT code, once with HSE06 and twice with dielectric-dependent PBE0, 6 runs (98 atoms): 251 to 770 s each on 16 vCPUs (AMD EPYC, Intel Xeon).", "melt and quench of the insulator on the channel with PET-MAD, 10 runs (275 atoms): 1,199 to 3,864 s each on 16 vCPUs (AMD EPYC).", "r²SCAN relaxation of the stack in our DFT code, 10 runs (365 atoms): 576 to 1,372 s each on 16 vCPUs (AMD EPYC, Intel Xeon)."]}